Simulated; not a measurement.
{"formula": "Y5Cu2Al", "space_group": "I4/mcm", "property": "relaxed structure and formation energy", "method": {"name": "r²SCAN", "program": "dft", "known_error": "On alloys and other crystals with few anions or none in our tests, it missed measured formation enthalpies by 0.05 eV per atom and volumes by 1.5% on average. Its competing phases and elements may have used any of our builds. Put on one zero, their energies agreed within 0.13 meV per atom in nine of ten, but about one magnetic run in fifty ended in another state."}, "notes": ["A learned potential took the relaxation's first steps, and DFT finished it. No distortion of lower symmetry was looked for, except any that an order of spins or orbitals brings, so the crystal may be unstable against one.", "The hull is built from a list of measured and predicted phases of these elements, in the same method. Most of those were relaxed by a learned potential and then loosely by DFT, which in a few left the potential's cell as it was.", "In our tests the cohesive energies of 22 transition metals missed by 0.4 eV per atom on average, and a compound carries its elements' errors in proportion.", "The states at the Fermi level are averaged over about 0.1 eV.", "A label such as Y1 counts that element's sites, in the structure's order.", "The formation energy is relative to hcp Y (ferromagnetic in r²SCAN, unlike the real metal; the moments lower that metal by about 40 meV per Y atom), fcc Cu and fcc Al.", "Our list of phases has no other structure of this formula, so none was compared."], "caution": "Some of these results are doubtful; see the notes after them.", "values": {"formation_energy_eV_per_atom": -0.222, "energy_above_hull_meV_per_atom": 25, "cohesive_energy_eV_per_atom": 4.22, "band_gap_eV": 0.0, "states_at_fermi_level_per_eV_per_atom": 1.16, "unenhanced_sommerfeld_coefficient_mJ_per_K2_per_mol_of_atoms": 2.73, "density_g_per_cm3": 4.98, "volume_Å3_per_atom": 24.94, "magnetic_order": "ferromagnetic", "kind_of_order_is_decided_in_this_method": false, "net_moment_μB_per_formula_unit": 0.96, "dimensions_of_bonding": 3, "is_polar": false, "nearest_neighbours_Å": {"Cu–Cu": 2.74, "Y–Cu": 2.92, "Y–Al": 3.25}, "neighbours": {"Y1": "4 Cu at 3.08 Å, 2 Al at 3.28 Å and 8 Y at 3.48 Å", "Y2": "3 Cu (2 at 2.92 and 1 at 3.02 Å), 2 Al at 3.25 Å and 7 Y at 3.43 to 3.76 Å", "Cu": "1 Cu at 2.74 Å and 8 Y (4 at 2.92, 2 at 3.02 and 2 at 3.08 Å)", "Al": "10 Y (8 at 3.25 and 2 at 3.28 Å)"}, "lowest_mixture_of_other_formulas": [{"formula": "YCu", "space_group": "Pnma", "share_of_atoms": 0.5, "formation_energy_eV_per_atom": -0.242, "structure_is_from": "the Materials Project"}, {"formula": "Y2Al", "space_group": "Pnma", "share_of_atoms": 0.375, "formation_energy_eV_per_atom": -0.336, "structure_is_from": "the Materials Project"}, {"formula": "Y", "share_of_atoms": 0.125}], "energy_above_that_mixture_meV_per_atom": 25}, "structure": {"cell": {"a": 7.796, "c": 13.132}, "sites": [["Y", "4c", 0, 0, 0], ["Y", "16l", 0.1607, 0.6607, 0.1431], ["Cu", "8h", 0.3756, 0.8756, 0], ["Al", "4a", 0, 0, 0.25]], "relaxed_in": "r²SCAN", "before_relaxation": {"source": "a calculated one from the Alexandria database", "space_group": "I4/mcm", "cell": {"a": 7.818, "c": 13.123}, "sites": [["Y", "4c", 0, 0, 0], ["Y", "16l", 0.1595, 0.6595, 0.1447], ["Cu", "8h", 0.3742, 0.8742, 0], ["Al", "4a", 0, 0, 0.25]]}}, "notes_on_the_results": {"notes": ["The relaxed crystal is itself among the listed phases, one from Alexandria.", "The magnetic order is undecided, since a rougher run with opposed spins, which are slight within the atomic spheres, ended near or below parallel spins and wasn't followed up. DFT often gives a metal weak moments that the real one lacks, so this one's may not be real."]}, "run_times": {"relaxation_and_ground_state": ["The learned potential PET-MAD, first guess at the structure, which DFT may not use (16 atoms): 23 s on 4 vCPUs (AMD EPYC).", "r²SCAN single point, 3 runs (16 atoms): from 19 s (5×5×5 k-mesh, light settings) to 36 s (245 k-points) on 4 vCPUs, summing to 78 s.", "r²SCAN single point, 7 runs (16 atoms, spin-polarised): from 14 s to 66 s (both of those: 5×5×5 k-mesh, light settings) on 16 vCPUs (AMD EPYC), summing to 4.2 min.", "r²SCAN relaxation, 2 runs (16 atoms, 5×5×5 k-mesh, spin-polarised, 6 steps): 24 to 45 s each on 16 vCPUs (AMD EPYC).", "r²SCAN single point with band energies (16 atoms, 245 k-points, bands at 70 k-points, spin-polarised): 58 s on 16 vCPUs (AMD EPYC).", "Together these used 1.8 vCPU-hours."]}}